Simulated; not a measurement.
{"formula": "Ca2Ru12P7", "space_group": "P-6", "property": "plasma frequency and Fermi velocity", "method": {"name": "r²SCAN", "program": "The DFT code and BoltzTraP2 26.3.1", "known_error": "In our tests on 28 metals, its plasma frequencies missed the measured ones by 13% in the median and were mostly too high, most of all in the magnets Fe and FeSn, at 1.7 and 2.6 times the measured."}, "notes": ["BoltzTraP2 interpolated the bands from 216 irreducible k-points. The sums over the Fermi surface are at 300 K, without spin–orbit coupling. The plasma frequency is Drude's, unscreened. All electrons are taken to have one mean free path λ, which isn't calculated. Correlations that make electrons heavier are left out."], "structure": {"cell": {"a": 9.364, "c": 3.932}, "sites": [["Ca", "1a", 0, 0, 0], ["Ca", "1d", "1/3", "2/3", 0.5], ["Ru", "3j", 0.0885, 0.3967, 0], ["Ru", "3j", 0.3963, 0.2248, 0], ["Ru", "3k", 0.0592, 0.7729, 0.5], ["Ru", "3k", 0.5467, 0.1291, 0.5], ["P", "1e", "2/3", "1/3", 0], ["P", "3j", 0.0903, 0.6439, 0], ["P", "3k", 0.2692, 0.0496, 0.5]], "relaxed_in": "r²SCAN", "starting_structure": "a calculated one from the Alexandria database"}, "values": {"plasma_frequency_eV": 1.68, "rms_fermi_velocity_1e5_m_per_s": 1.92, "resistivity_times_mean_free_path_1e-16_ohm_m2": 37.1, "lowest_plasma_frequency_eV": 1.07, "highest_plasma_frequency_eV": 2.49, "resistivity_times_mean_free_path_along_best_axis_1e-16_ohm_m2": 17.6, "resistivity_times_mean_free_path_along_worst_axis_1e-16_ohm_m2": 82.5}, "ground_state": {"method": "r²SCAN", "program": "dft", "energy_above_hull_meV_per_atom": 0, "magnetic_order": "none"}, "notes_on_the_results": {"notes": ["The plasma frequency is 1.07 eV in the ab plane and 2.49 along c, with a root mean square of 1.68. On their own k-mesh, these sums have 0.42 states per eV and atom at the Fermi level.", "The resistivity times λ is 82.5 × 10⁻¹⁶ Ω m² in the ab plane and 17.6 along c, with a harmonic mean of 37.1."]}, "run_times": {"this_property": ["r²SCAN single point with band energies, 5 runs (21 atoms, 250 k-points): from 17 s (bands at 35 k-points) to 85 s (bands at 320 k-points) on 16 vCPUs (AMD EPYC), summing to 4.0 min.", "BoltzTraP2, band interpolation and Boltzmann transport, 3 runs (21 atoms, 9 bands): from 3 s (35 irreducible k-points) to 3 s (216 irreducible k-points) on 4 vCPUs (AMD EPYC), summing to 9 s.", "Together these used 65 vCPU-minutes."]}}